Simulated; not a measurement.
{"film": "amorphous La₂Si₂O₇", "guest": "Al", "charge": "+1", "method": "Plane-wave PAW DFT in our DFT code, at Γ, in fixed periodic cells with one added atom of the guest. Many starts were proposed by a learned potential, and r²SCAN found every structure here, with a cutoff of 330 eV, coarse grids and a held total spin. Energies are single points at those structures, with a free spin and the program's search for lower electronic states, in r²SCAN, r²SCAN+rVV10 and PBEsol at 570 eV, and in HSE06 and DD-PBE0 at 510 eV. (The cutoffs are smooth, and the program's warnings quote their upper ends, 10% higher.) Another method may prefer another site, spin or path than r²SCAN's. DD-PBE0 is PBE0 with 1/ε∞ of exact exchange, here 0.31. A full shell with a wide gap was tested for a magnetic state only in r²SCAN. There is no spin–orbit coupling, and no thermal or zero-point term. A cell's highest filled and lowest empty Kohn–Sham levels are given where they lie at the guest, shifted for its images, which can put them outside the gap.", "cells": "The film is modelled by 6 periodic cells, with no surface, which were chosen from 8 for a low energy, a wide gap and few dangling bonds. First the learned potential PET-MAD-S 1.6 quenched them from the melt at a median rate of about 70 K/ps, with springs to keep hot anions from pairing. r²SCAN, in an earlier build of our DFT code, then aged each by keeping whichever of over 100 local disturbances lowered it, and r²SCAN+rVV10 relaxed it to zero stress. This record uses 2 of them.", "check_against_measurements": "This film and charge haven't been checked. In the method's main check, which it missed, singly charged ions' barriers in SiO₂ and As₂Se₃ were about a quarter too low. Six looser comparisons were from 56% too low to 31% too high, and four disputed or doubtful measurements were missed by factors of 2 to 9.", "known_errors": "Cells' barriers scatter by a median 21% of their mean. A missed chain leaves a barrier too high, and a missed site too low. Searched twice as hard from another seed, 11 barriers under 2.8 eV moved by a mean of 7% (37% at worst). Higher ones are usually too high: 11 moved by a mean of 12% (39% at worst), mostly downwards. The RPA, at r²SCAN's structures, differed from 113 full shells' barriers by a mean of 4%, and VASP's r²SCAN from 14 barriers by 1%. In cells four times as large, 9 barriers at charge +1 moved by a mean of 1.4%, and 3 other saddles weren't found again. Real films have rarer and deeper traps, and other defects, than a few small cells do.", "film_alone": {"atoms_in_a_cell": {"La": 20, "O": 70, "Si": 20}, "density_g_per_cm3": 4.71, "r²SCAN_permittivity_at_Γ_as_a_median_of_three_cells": {"static": 13.55, "optical": 3.24}, "gap_at_Γ_eV": {"r²SCAN": 4.78, "r²SCAN+rVV10": 4.72, "PBEsol": 4.19, "HSE06": 6.01, "DD-PBE0": 7.32}}, "definitions": "A cell's barrier is the highest top on the lowest chain of hops found that takes the guest from its lowest site to a site at least 10 Å away, and counts from the lowest site. The search, in r²SCAN, pulled the guest from the low sites in many directions, ran elastic bands between some of them, converged the saddles that mattered, and relaxed to both sides of each. The other methods were run only at the first site and r²SCAN's one or two highest tops, so they can miss their own highest. It's that atom's own barrier, with no field and no other defect. The charge is the whole cell's, and the barrier has no correction for its images. The film's strain energy is that of its atoms as they stand, with the guest taken away, over the untouched film. Its lasting change compares the last site with the first, each emptied and relaxed. Two of the film's atoms count as bonded up to 0.33 Å over their covalent radii's sum, unless both are Si, Ge, B or P and they share two or more N, O or C neighbours. A bond is listed as broken or made only if their distance also changes by over 0.5 Å, and a metal's contacts with metals, Si or Ge aren't listed.", "this_charge's_mean_energy_over_the_stablest_at_mid-gap_eV": {"r²SCAN": 2.14, "HSE06": 2.43}, "mean_barrier_eV": {"r²SCAN": 4.17, "r²SCAN+rVV10": 4.16, "PBEsol": 3.71, "HSE06": 4.18, "DD-PBE0": 4.22}, "methods_spread_percent_of_r²SCAN's": 12, "methods_agree_on_the_cells'_order": true, "rates": {"about": "log₁₀ of the rate a second of such a move, from each method's mean barrier, with an assumed prefactor of 10¹³ a second, no field, and the film and the charge unchanged. An error of 0.2 eV is 1.5 powers of ten at 400 °C.", "100 °C": {"r²SCAN": -43.3, "r²SCAN+rVV10": -43.2, "PBEsol": -37.1, "HSE06": -43.5, "DD-PBE0": -44.0, "r²SCAN's_slowest_and_fastest_cells": [-53.1, -33.7]}, "400 °C": {"r²SCAN": -18.2, "r²SCAN+rVV10": -18.1, "PBEsol": -14.8, "HSE06": -18.3, "DD-PBE0": -18.6, "r²SCAN's_slowest_and_fastest_cells": [-23.6, -12.9]}}, "by_cell": {"cell 1": {"search": "9 paths that a learned potential proposed, 621 pulls (83 of them drawing together atoms of the film that had lost a bond) and 17 bands met 473 sites and 60 converged saddles, in 36,558 force calls, of which the last 7,555 gained little or nothing. It had gone on from a lower site that was found after it first ended.", "barrier_eV": {"r²SCAN": 4.89, "r²SCAN+rVV10": 4.88, "PBEsol": 4.06, "HSE06": 4.67, "DD-PBE0": 4.66, "RPA on r²SCAN's orbitals, at Γ only, with a screening cutoff of 400 eV": 4.92}, "r²SCAN": {"lowest_site": {"film's_bonds_changed": {"broken": {"La–O": 40, "Si–O": 2}, "made": {"La–O": 42, "Si–Si": 1}}, "neighbours_Å": "O 1.72, O 1.74, O 1.80, O 1.83", "cell's_moment_μB": 0, "film's_strain_energy_eV": 9.4, "atoms_within_3.6_Å_of_the_guest_xyz": "O -0.03 -1.61 0.59; O -0.71 1.34 0.85; O -0.46 0.09 -1.74; O 1.72 0.63 0.14; Si 2.48 1.02 1.58; La 0.28 3.12 -0.43; Si -0.14 1.12 -2.97; Si -0.78 -3.01 0.90; O -3.39 -0.01 0.22; O 1.86 0.35 2.90; O 1.20 1.94 -2.70"}, "highest_top": {"distance_from_the_lowest_site_Å": 10.1, "film's_bonds_changed_since_then": {"broken": {"La–O": 25, "Si–O": 2, "Si–Si": 1}, "made": {"La–O": 22, "Si–O": 3}}, "neighbours_Å": "O 1.75, O 1.78, O 1.81, O 1.85, O 2.43", "guest's_Bader_charge_e": 2.58, "cell's_moment_μB": 0, "film's_strain_energy_eV": 12.04, "atoms_within_3.6_Å_of_the_guest_xyz": "O 1.12 1.01 0.90; O 1.14 -0.42 -1.30; O -1.41 1.11 0.25; O -1.09 -1.48 -0.25; O -0.59 -1.13 2.07; Si -1.84 -1.68 1.25; La -0.07 1.10 2.85; Si -1.68 -2.00 -1.71; Si -2.07 2.33 -0.55; O -1.97 -0.59 -2.51; La 2.85 1.48 -0.61; Si 1.58 -0.25 -2.89; O 0.29 0.57 -3.50; O -1.43 2.58 -1.99"}, "hops": [{"top_eV": 3.57, "neighbours_at_the_top_Å": "O 1.72, O 1.75, O 1.83, O 1.86", "next_site_eV": 1.44, "neighbours_there_Å": "O 1.72, O 1.74, O 1.82, O 1.87", "guest_moves_Å": 0.7, "film's_largest_move_Å": 1.8, "lesser_sites_passed": 1}, {"top_eV": 3.27, "neighbours_at_the_top_Å": "O 1.74, O 1.74, O 1.85, O 2.11, O 2.29", "next_site_eV": 1.81, "neighbours_there_Å": "O 1.75, O 1.77, O 1.78, O 1.80", "guest_moves_Å": 0.6, "film's_largest_move_Å": 2.3, "lesser_sites_passed": 2}, {"top_eV": 3.95, "neighbours_at_the_top_Å": "O 1.76, O 1.77, O 1.79, O 1.91", "next_site_eV": 1.11, "neighbours_there_Å": "O 1.71, O 1.74, O 1.76, O 1.78", "guest_moves_Å": 1.2, "film's_largest_move_Å": 2.5, "lesser_sites_passed": 1}, {"top_eV": 4.27, "top_is": "the highest point of a pull or a band, as no saddle converged", "neighbours_at_the_top_Å": "O 1.88, O 1.93, O 1.93, O 2.02, O 2.10, O 2.19", "next_site_eV": 2.97, "neighbours_there_Å": "O 1.73, O 1.84, O 1.86, O 1.89, O 2.03", "guest_moves_Å": 4.3, "film's_largest_move_Å": 2.3, "lesser_sites_passed": 5}, {"top_eV": 4.17, "neighbours_at_the_top_Å": "O 1.71, O 1.74, O 1.74, O 1.85", "next_site_eV": 2.4, "neighbours_there_Å": "O 1.74, O 1.75, O 1.77, O 1.81", "guest_moves_Å": 1.9, "film's_largest_move_Å": 1.5, "lesser_sites_passed": 2}, {"top_eV": 4.89, "neighbours_at_the_top_Å": "O 1.75, O 1.78, O 1.81, O 1.85, O 2.43", "next_site_eV": 4.28, "neighbours_there_Å": "O 1.72, O 1.76, O 1.79, O 1.87", "guest_moves_Å": 4.3, "film's_largest_move_Å": 1.6, "lesser_sites_passed": 6}], "film's_bonds_changed_at_the_end": {"broken": {"La–O": 24, "Si–O": 2, "Si–Si": 1}, "made": {"La–O": 21, "Si–O": 3}}, "lasting_change_in_the_film_eV": -2.88}}, "cell 2": {"search": "5 paths that a learned potential proposed, 517 pulls (37 of them drawing together atoms of the film that had lost a bond) and 18 bands met 353 sites and 47 converged saddles, in 27,650 force calls, of which the last 7,179 gained little or nothing.", "barrier_eV": {"r²SCAN": 3.46, "r²SCAN+rVV10": 3.43, "PBEsol": 3.36, "HSE06": 3.69, "DD-PBE0": 3.77}, "r²SCAN": {"lowest_site": {"film's_bonds_changed": {"broken": {"La–O": 4, "Si–O": 1}, "made": {"La–O": 4}}, "neighbours_Å": "O 1.78, O 1.78, O 1.80, Si 2.44", "guest's_Bader_charge_e": 2.42, "cell's_moment_μB": 0, "highest_filled_level": {"over_the_film's_valence_edge_eV": 0.25, "share_on_the_guest": 0.21}, "film's_strain_energy_eV": 6.85, "atoms_within_3.6_Å_of_the_guest_xyz": "O 0.20 1.76 -0.10; O 1.17 -0.70 1.15; O -1.41 0.12 1.11; Si 0.81 -0.42 -2.27; O -1.08 -2.38 0.76; Si -2.08 -1.34 1.50; Si 2.72 -0.11 1.28; Si -0.32 2.70 -1.34; O 1.98 0.67 -2.54; O 2.43 1.45 1.70; O 1.60 -1.88 -2.30; O -1.30 2.00 -2.42; La 0.15 0.01 3.44; La 1.08 -3.29 -0.26; La -1.92 2.58 1.38; O 3.53 -0.61 -0.03"}, "highest_top": {"distance_from_the_lowest_site_Å": 3.9, "film's_bonds_changed_since_then": {"broken": {"La–O": 6}, "made": {"La–O": 5, "Si–O": 1}}, "neighbours_Å": "O 1.81, O 1.83, O 2.46, La 2.85, La 3.32", "guest's_Bader_charge_e": 1.25, "cell's_moment_μB": 0, "highest_filled_level": {"over_the_film's_valence_edge_eV": 1.92, "share_on_the_guest": 0.46}, "film's_strain_energy_eV": 3.4, "atoms_within_3.6_Å_of_the_guest_xyz": "O -1.52 -0.83 0.50; O -0.77 1.59 -0.47; O -0.12 -0.14 -2.45; Si 0.30 2.50 0.32; O 1.77 2.12 -0.15; O -0.15 2.12 1.88; La 0.25 -2.83 0.25; La -2.41 -0.02 -1.74; O 2.59 -1.04 -1.62; La 3.28 -0.08 0.49; O 2.12 -1.96 1.68; La -2.52 0.85 2.30"}, "hops": [{"top_eV": 2.95, "neighbours_at_the_top_Å": "O 1.78, O 1.87, O 1.87, O 1.89, O 1.97", "next_site_eV": 1.77, "neighbours_there_Å": "O 1.90, O 1.93, O 1.94, O 1.96, O 2.46, La 2.86", "guest_moves_Å": 1.5, "film's_largest_move_Å": 1.8, "lesser_sites_passed": 2}, {"top_eV": 3.46, "neighbours_at_the_top_Å": "O 1.81, O 1.83, O 2.46, La 2.85, La 3.32", "next_site_eV": 1.62, "neighbours_there_Å": "O 1.78, O 1.85, O 2.41, La 2.98", "guest_moves_Å": 4.2, "film's_largest_move_Å": 1.6, "lesser_sites_passed": 5}, {"top_eV": 2.6, "neighbours_at_the_top_Å": "O 1.74, O 1.86, La 3.21", "next_site_eV": 1.88, "neighbours_there_Å": "O 1.75, O 1.80, La 3.17", "guest_moves_Å": 3.4, "film's_largest_move_Å": 1.6, "lesser_sites_passed": 3}, {"top_eV": 3.41, "neighbours_at_the_top_Å": "O 1.87, O 1.90, O 2.14, O 2.40, La 3.47, La 3.53", "next_site_eV": 1.53, "neighbours_there_Å": "O 1.78, O 1.80, O 1.92, La 3.48, La 3.57", "guest_moves_Å": 2.4, "film's_largest_move_Å": 1.8, "lesser_sites_passed": 2}, {"top_eV": 2.55, "neighbours_at_the_top_Å": "O 1.80, O 1.83, O 2.36, La 3.12", "next_site_eV": 1.45, "neighbours_there_Å": "O 1.76, O 1.85, O 2.01, La 3.19", "guest_moves_Å": 4.4, "film's_largest_move_Å": 1.2, "lesser_sites_passed": 4}, {"top_eV": 2.59, "neighbours_at_the_top_Å": "O 1.80, O 1.96, O 1.99, O 2.33, Si 2.45", "next_site_eV": 0.49, "neighbours_there_Å": "O 1.79, O 1.80, O 1.83, Si 2.42", "guest_moves_Å": 3.2, "film's_largest_move_Å": 1.3, "lesser_sites_passed": 1}], "film's_bonds_changed_at_the_end": {"broken": {"La–O": 11}, "made": {"La–O": 10, "Si–O": 1}}, "lasting_change_in_the_film_eV": 0.03}}}, "doubts": ["Some of these results are doubtful; see the notes after them."], "notes_on_the_results": {"doubts": ["At the highest top in cell 1, in PBEsol, an electron lies in the film, away from the guest."]}, "run_times": ["further relaxations at one charge, in r²SCAN at the searches' cutoff, in our DFT code, 2 runs (111 atoms): 1,491 to 1,841 s each on 8 vCPUs (AMD EPYC).", "a stretch of the search for hops, in r²SCAN at the searches' cutoff, in our DFT code, 12 runs (111 atoms): 2,931 to 8,287 s each on 8 vCPUs (AMD EPYC, Intel Xeon).", "searches for saddles and their ends with a learned potential, and not DFT, 6 runs (111 atoms): 597 to 995 s each on one shared H100.", "saddles from proposed paths, in r²SCAN at the searches' cutoff, in our DFT code, 2 runs (111 atoms): 4,018 to 4,244 s each on 8 vCPUs (AMD EPYC).", "bands that could complete a lower chain, in r²SCAN at the searches' cutoff, in our DFT code, 2 runs (111 atoms): 49 to 64 s each on one H100.", "relaxations of the film with the guest taken out, in r²SCAN at the searches' cutoff, in our DFT code, 3 runs (110 atoms): 307 to 573 s each on 4 vCPUs (AMD EPYC, Intel Xeon).", "single points in r²SCAN, with the search for lower states, in our DFT code, 9 runs (110 to 111 atoms): 66 to 2,045 s each on 8 vCPUs (AMD EPYC, AMD EPYC 9755, Intel Xeon).", "a stretch of the search for hops, in r²SCAN at the searches' cutoff, in our DFT code, 3 runs (111 atoms): 423 to 2,880 s each on one H100.", "saddles from proposed paths, in r²SCAN at the searches' cutoff, in our DFT code (111 atoms): 81 s on one H100.", "single points in r²SCAN, then r²SCAN+rVV10, then PBEsol, with the search for lower states, in our DFT code, 5 runs (111 atoms): 72 to 219 s each on 8 vCPUs (AMD EPYC, AMD EPYC 9755, Intel Xeon 6975P-C).", "single points in HSE06, then DD-PBE0, with the search for lower states, in our DFT code, 5 runs (111 atoms): 15 to 23 s each on one H100.", "single point with r²SCAN, then the RPA, in our DFT code, 2 runs (111 atoms): 50 to 58 s each on one H100.", "a stretch of the search for hops, in r²SCAN at the searches' cutoff, in our DFT code, 2 runs (111 atoms): 5,877 to 8,390 s each on 16 vCPUs (Intel Xeon, Intel Xeon 6975P-C)."]}